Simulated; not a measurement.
{"formula": "Ac4O4(PO4)Cl", "space_group": "Pmn2_1", "property": "relaxed structure and formation energy", "method": {"name": "r²SCAN", "program": "dft", "known_error": "On oxides and halides in our tests, it missed measured formation enthalpies by 0.07 eV per atom and volumes by 1% on average."}, "notes": ["DFT took every step of the relaxation. No distortion of lower symmetry was looked for, except any that an order of spins or orbitals brings, so the crystal may be unstable against one.", "The values with spin–orbit coupling rest on a further run, with no atom moved. All the others leave it out.", "The hull is built from a list of measured and predicted phases of these elements, in the same method. Most of those were relaxed by a learned potential and then loosely by DFT, which in a few left the potential's cell as it was.", "A label such as Ac1 counts that element's sites, in the structure's order.", "The formation energy is relative to fcc Ac, black P (measured enthalpies usually start from red P or else from white P, which lies higher), O₂ molecules and Cl₂ molecules.", "Actinium has no stable isotope, so this crystal is radioactive.", "The gap in r²SCAN is typically 20 to 30% too narrow, by our tests."], "caution": "Some of these results are doubtful; see the notes after them.", "values": {"formation_energy_eV_per_atom": -3.466, "energy_above_hull_meV_per_atom": 2, "cohesive_energy_eV_per_atom": 6.43, "band_gap_eV": 4.58, "gap_is_direct": false, "least_direct_gap_eV": 4.68, "density_g_per_cm3": 7.3, "volume_Å3_per_atom": 17.91, "magnetic_order": "none", "formation_energy_with_spin_orbit_eV_per_atom": -3.462, "band_gap_with_spin_orbit_eV": 4.55, "least_direct_gap_with_spin_orbit_eV": 4.61, "dimensions_of_bonding": 3, "is_polar": true, "nearest_neighbours_Å": {"P–O": 1.54, "Ac–O": 2.43, "O–Cl": 3.19}, "neighbours": {"Ac1": "6 O at 2.43 to 2.73 Å, 2 Cl at 3.48 and 3.95 Å and 4 Ac (2 at 3.92, 1 at 3.94 and 1 at 4.00 Å) [2 more O at 3.71 to 3.76 Å]", "Ac2": "6 O at 2.47 to 2.81 Å and 1 Cl at 3.29 Å [3 more O at 3.49 to 3.55 Å]", "P": "4 O (2 at 1.54, 1 at 1.55 and 1 at 1.56 Å)", "O1, O2 and O3": "1 P at 1.54 to 1.56 Å and 2 Ac at 2.67 to 2.81 Å", "O4 and O5": "4 Ac at 2.43 to 2.54 Å", "Cl": "3 O (1 at 3.19, 1 at 3.28 and 1 at 3.29 Å) and 6 Ac (2 at 3.29, 2 at 3.48 and 2 at 3.95 Å)"}, "shortest_distances_of_other_pairs_Å": {"Ac–P": 3.58, "Ac–Ac": 3.85}, "lowest_mixture_of_other_formulas": [{"formula": "AcPO4", "space_group": "P2_1/c", "share_of_atoms": 0.429, "formation_energy_eV_per_atom": -3.333, "structure_is_by_analogy": true}, {"formula": "Ac2O3", "space_group": "P-3m1", "share_of_atoms": 0.357, "formation_energy_eV_per_atom": -3.6, "structure_is_from": "the Materials Project"}, {"formula": "AcOCl", "space_group": "P4/nmm", "share_of_atoms": 0.214, "formation_energy_eV_per_atom": -3.519, "structure_is_from": "the Materials Project"}], "energy_above_that_mixture_meV_per_atom": 2}, "structure": {"cell": {"a": 13.861, "b": 6.125, "c": 5.909}, "sites": [["Ac", "4b", 0.1569, 0.0107, 0], ["Ac", "4b", 0.161, 0.4959, 0.4901], ["P", "2a", 0, 0.5459, 0.9846], ["O", "2a", 0, 0.5965, 0.7282], ["O", "2a", 0, 0.7661, 0.1166], ["O", "4b", 0.0908, 0.4168, 0.0515], ["O", "4b", 0.2394, 0.7602, 0.7467], ["O", "4b", 0.2474, 0.7537, 0.2419], ["Cl", "2a", 0, 0.1043, 0.5501]], "relaxed_in": "r²SCAN", "before_relaxation": {"source": "a guess, made by putting other elements into another crystal's structure, and relaxing or resizing it with learned potentials", "space_group": "Pmn2_1", "cell": {"a": 13.612, "b": 6.059, "c": 6.012}, "sites": [["Ac", "4b", 0.1578, 0.0114, 0], ["Ac", "4b", 0.1612, 0.4934, 0.4831], ["P", "2a", 0, 0.5224, 0.971], ["O", "2a", 0, 0.4848, 0.7186], ["O", "2a", 0, 0.7717, 0.0177], ["O", "4b", 0.092, 0.4171, 0.0747], ["O", "4b", 0.2351, 0.7557, 0.7466], ["O", "4b", 0.2499, 0.7553, 0.2398], ["Cl", "2a", 0, 0.0149, 0.4856]]}}, "notes_on_the_results": {"notes": ["The crystal's relaxation moved far from the starting structure.", "Through its 6 O and 2 Cl, Ac1 shares faces with 2 Ac, edges with 5 Ac, and corners with 8 Ac and 2 P. Through its 6 O and 1 Cl, Ac2 shares a face with 1 Ac, edges with 6 Ac, and corners with 4 Ac and 2 P. Through its 4 O, P shares corners with 8 Ac.", "Started from a learned potential's guess instead, DFT ends with 24 of the 28 atoms over 0.15 Å from the places that are given, by up to 1.33 Å for O, in a cell that is strained by up to 3%. That is 5 meV lower for all 28 atoms together.", "No moments survive from a start with parallel spins.", "The band gap is indirect, from the zone-boundary point k = (0, 0.5, 0) to Γ. The least direct gap lies at Γ. Here k is in the reciprocal axes of the conventional cell."]}, "run_times": {"relaxation_and_ground_state": ["The learned potential PET-MAD, first guess at the structure, which DFT may not use (28 atoms): 13 s on 4 vCPUs (AMD EPYC).", "r²SCAN single point, 3 runs (28 atoms, 18 k-points): from 59 s to 3.1 min (spin-polarised) on 4 vCPUs (Intel Xeon), summing to 7.0 min.", "r²SCAN single point, 2 runs (28 atoms, 80 k-points): 51 to 56 s each on 16 vCPUs (Intel Xeon).", "r²SCAN relaxation, 3 runs (28 atoms, 18 k-points): from 62 s (4 steps) to 8.0 min (11 steps) on 16 vCPUs (Intel Xeon), summing to 13 min.", "r²SCAN single point with band energies, 2 runs (28 atoms, 18 k-points): 29 s (bands at 15 k-points) and 95 s (bands at 48 k-points) on 16 vCPUs (Intel Xeon).", "r²SCAN+SOC single point with band energies (28 atoms, 18 k-points, bands at 12 k-points): 7.7 min on 16 vCPUs (Intel Xeon).", "Together these used 6.9 vCPU-hours."]}}